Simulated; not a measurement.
{"formula": "ScAl2", "space_group": "Cmmm", "property": "electric field gradients and quadrupole couplings", "method": {"name": "r²SCAN", "program": "dft", "known_error": "In our tests on 74 crystals, 83 quadrupole couplings of various elements lay typically 10% from the measured ones, and within 25% four times in five, though small ones can be far off."}, "notes": ["The gradients are for atoms at rest. Vzz is the tensor's principal value of largest size. A coupling is the size of eQVzz/h, for the isotope's tabulated quadrupole moment Q (Stone, IAEA, INDC(NDS)-0833, 2021). A site's number counts its element's sites in the structure's order."], "caution": "Some of these results are doubtful; see the notes after them.", "structure": {"cell": {"a": 4.129, "b": 12.606, "c": 4.157}, "sites": [["Sc", "4i", 0, 0.3438, 0], ["Al", "2a", 0, 0, 0], ["Al", "2c", 0.5, 0, 0.5], ["Al", "4j", 0, 0.1705, 0.5]], "relaxed_in": "r²SCAN", "starting_structure": "a calculated one from the Alexandria database"}, "values": {"sites": {"Sc": {"Vzz_1e21_V_per_m2": -0.56, "asymmetry": 0.58, "isotope": "45Sc", "quadrupole_coupling_size_MHz": 2.96, "highest_NQR_line_MHz": 0.612}, "Al1": {"Vzz_1e21_V_per_m2": -2.4, "asymmetry": 0.54, "Vzz_axis": "along a", "isotope": "27Al", "quadrupole_coupling_size_MHz": 8.52, "highest_NQR_line_MHz": 2.43}, "Al2": {"Vzz_1e21_V_per_m2": 2.1, "asymmetry": 0.52, "Vzz_axis": "along a", "isotope": "27Al", "quadrupole_coupling_size_MHz": 7.45, "highest_NQR_line_MHz": 2.13}, "Al3": {"Vzz_1e21_V_per_m2": -1.89, "asymmetry": 0.85, "Vzz_axis": "along c", "isotope": "27Al", "quadrupole_coupling_size_MHz": 6.71, "highest_NQR_line_MHz": 1.82}}}, "ground_state": {"method": "r²SCAN", "program": "dft", "energy_above_hull_meV_per_atom": 69, "magnetic_order": "none"}, "notes_on_the_results": {"notes": ["By Löwdin's projections, Al1's p orbital along the axis of Vzz holds 0.83 electrons, and the two across it 0.69 each on average; Al2's p orbital along the axis of Vzz holds 0.64 electrons, and the two across it 0.81 each on average; Al3's p orbital along the axis of Vzz holds 0.91 electrons, and the two across it 0.74 each on average. These counts move charge from anions to cations, so they compare only between sites with like neighbours, and to about 0.03 electron. In our tests an imbalance of under 0.2 electron followed the gradient poorly.", "At Sc, a coarser mesh of k-points may change the gradient by up to a quarter, or by 0.04 × 10²¹ V/m² where it is small.", "Where the asymmetry is near 1, Vzz's sign and axis say little.", "The remaining notes are on the crystal's structure and ground state.", "The crystal lies 69 meV per atom above another structure of this formula, one from the Materials Project in space group Fd-3m."]}, "run_times": {"this_property": ["r²SCAN single point with electric field gradients (6 atoms, 3,900 k-points): 9 s on 16 vCPUs (Intel Xeon).", "r²SCAN single point with electric field gradients (6 atoms, 1,728 k-points): 20 s on 4 vCPUs (Intel Xeon).", "r²SCAN single point (6 atoms, 768 k-points): 15 s on 4 vCPUs (Intel Xeon).", "Together these used 4.7 vCPU-minutes."]}}